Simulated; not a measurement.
{"series": "Selective deposition: a molecule's loss from a layer of SiMe₃(NMe₂) [(dimethylamino)trimethylsilane] on amorphous MoO₃ with 4.1 OH per nm² (a model of molybdenum's native oxide), by each co-reactant", "what_changes": "the co-reactant", "about": "These values are gathered from the members' own records, and the series may have further members that aren't given here. A pair of members is compared in the methods that have both. The methods disagree on it if two put it in opposite orders, each by more than any stated margin, and it's otherwise too close to tell if one is within that margin. Signs are counted likewise. A percentage is null where the mean size is within the margin. Agreement between methods doesn't show that they're right.", "quantities": [{"quantity": "the energy of the fastest reaction's top, from the reactants, in eV", "methods_and_checks": ["Each member is the first loss from one small, full layer, of a molecule from its better-held half (or of the nearest pairs, for a disulfide). A molecule's going back as it came is left out of the losses by heat. Which sorts were searched depends on what lies near those molecules, such as a proton of the face's, so a difference between members may be their packings' doing. A lower path, or another reaction altogether, may exist. Plane-wave PAW DFT on slabs in the DFT code. Learned potentials proposed the structures, r²SCAN+rVV10 converged them, and any other method is a single point on those. Energies have no zero-point terms. The fastest of the searched reactions is taken for each member, by transition-state theory at 250 °C and 10 Pa, so its sort can change along the series. No rate can exceed the gas's collisions with a site. A star marks what is bound to the surface, and an amorphous face is one small patch, whose sites may not be typical. A product can fall back until its by-product leaves, or until a further step uses it up, which is assumed to take a second. An H atom that splits off an arriving molecule on a metal is assumed not to return. This method's transition states missed our check against measurements: r²SCAN+rVV10 put 18 of 19, mostly of small molecules on silicon and metals, lower against the gas than experiments do, and was off by 0.38 eV on average (76% of their mean size, or 3.7 decades in a rate at 250 °C), and rev-vdW-DF2 by 0.30 eV (59%). A second check judged r²SCAN+rVV10's mean errors by pass marks that we fixed beforehand. Its measurements are mostly of small molecules, and its desorptions mostly of weakly bound ones, near 200 K. The 55 free-energy barriers to desorption from metals were 22% off, mostly too high, which passes, but is no better than guessing one value for all (rev-vdW-DF2 was 30% off, mostly too low, and misses). Without Au and Ag r²SCAN+rVV10's error is 32%, which would miss. The 31 on bare oxides and graphite were 18% off, which passes (rev-vdW-DF2 was 29% off, and misses). The 20 prefactors of desorption were 1.5 decades off, mostly too high, which only just passes, but is no better than guessing one value for all. The 16 free-energy barriers to a first reaction on metals were 26% off, mostly too low, which misses (rev-vdW-DF2 was 26% off, mostly too low, and misses). The 14 free-energy barriers to a layer's decomposition on metals were 51% off, mostly too high, which misses, and is no better than guessing one value for all (rev-vdW-DF2 was 50% off, and misses). The worst was four times too high, in a perfect layer that left its fragments no free site, and 3 more layers gave no value. The 10 chances that a precursor reacts at a collision were 4.2 decades off, too high in 8, which misses, and is no better than guessing one value for all (rev-vdW-DF2 was 4.0 decades off, too high in 8, and misses). About half of those references are our estimates from the dose that saturates a face, whereas the calculation is for its best site. The 12 chances that H₂ or CH₄ reacts at a collision with a metal were 1.6 decades off, too high in 12, which passes (rev-vdW-DF2 was 1.0 decades off, too high in 10, and passes). The 43 full layers' densities were 27% off, which misses. On metals the outcome was right for 42 of 43 molecules that react on heating, and 18 of 27 that leave whole, which misses. Another 5 of its slowest cases hadn't ended. No rate was checked for a precursor of Mo, Ru or Hf, on a native oxide, or for any precursor on a layer. These are calculated steps on ideal slabs, and no forecast of whether or where a film grows, even where the methods agree. A rule that we built on such steps called 22 of 50 published cases of selective deposition rightly (44%), where always saying “no selectivity” gets 25."], "members": [{"member": "H₂ [hydrogen]", "note": "C₃H₉OSi* + H₂ → C₃H₁₀OSi + H*. A stretch of its way has no located saddle, and a higher one may lie there. D3's coefficients for Mo switch near these structures, by a step of about 0.17 eV for each such atom, so HSE06-D3(BJ)'s values are less sure. The layer is crowded, in that its weakest molecule gains 0.5 eV less than a lone one in r²SCAN+rVV10. Any one molecule's loss can relieve that, so a fast loss may only thin the layer.", "r²SCAN+rVV10": 1.31, "rev-vdW-DF2": 1.26, "optB88-vdW": 1.28, "HSE06-D3(BJ)": 1.04, "ωB97M-V": 1.42}, {"member": "H₂O [water]", "note": "C₃H₉OSi* + H₂O → C₃H₁₀OSi + OH*. A stretch of its way has no located saddle, and a higher one may lie there. In r²SCAN+rVV10 its products lie 0.59 eV above that top, which can matter more to its rate. D3's coefficients for Mo switch near these structures, by a step of about 0.18 eV for each such atom, so HSE06-D3(BJ)'s values are less sure. The layer is crowded, in that its weakest molecule gains 0.5 eV less than a lone one in r²SCAN+rVV10. Any one molecule's loss can relieve that, so a fast loss may only thin the layer. ", "r²SCAN+rVV10": 0.15, "rev-vdW-DF2": 0.19, "optB88-vdW": 0.13, "HSE06-D3(BJ)": 0.03, "ωB97M-V": 0.23}], "agreement": {"margin": 0.03, "all methods": {"on_each_member's_sign": {"agree": 1, "disagree": 0, "too_close_to_tell": 1}, "on_each_pair's_order": {"agree": 1, "disagree": 0}}, "rev-vdW-DF2 against r²SCAN+rVV10": {"on_each_member's_sign": {"agree": 2, "disagree": 0}, "on_each_pair's_order": {"agree": 1, "disagree": 0}, "mean_difference": -0.005, "mean_absolute_difference_as_percent_of_the_mean_size": 6.2, "mean_absolute_difference_in_changes_between_members_as_percent_of_their_mean_size": 7.8}, "optB88-vdW against r²SCAN+rVV10": {"on_each_member's_sign": {"agree": 2, "disagree": 0}, "on_each_pair's_order": {"agree": 1, "disagree": 0}, "mean_difference": -0.025, "mean_absolute_difference_as_percent_of_the_mean_size": 3.4, "mean_absolute_difference_in_changes_between_members_as_percent_of_their_mean_size": 0.9}, "HSE06-D3(BJ) against r²SCAN+rVV10": {"on_each_member's_sign": {"agree": 1, "disagree": 0, "too_close_to_tell": 1}, "on_each_pair's_order": {"agree": 1, "disagree": 0}, "mean_difference": -0.195, "mean_absolute_difference_as_percent_of_the_mean_size": 26.7, "mean_absolute_difference_in_changes_between_members_as_percent_of_their_mean_size": 12.9}, "ωB97M-V against r²SCAN+rVV10": {"on_each_member's_sign": {"agree": 2, "disagree": 0}, "on_each_pair's_order": {"agree": 1, "disagree": 0}, "mean_difference": 0.095, "mean_absolute_difference_as_percent_of_the_mean_size": 13.0, "mean_absolute_difference_in_changes_between_members_as_percent_of_their_mean_size": 2.6}}}, {"quantity": "the fastest reaction's barrier from the bound molecule, in eV", "methods_and_checks": ["Each member is the first loss from one small, full layer, of a molecule from its better-held half (or of the nearest pairs, for a disulfide). A molecule's going back as it came is left out of the losses by heat. Which sorts were searched depends on what lies near those molecules, such as a proton of the face's, so a difference between members may be their packings' doing. A lower path, or another reaction altogether, may exist. Plane-wave PAW DFT on slabs in the DFT code. Learned potentials proposed the structures, r²SCAN+rVV10 converged them, and any other method is a single point on those. Energies have no zero-point terms. The fastest of the searched reactions is taken for each member, by transition-state theory at 250 °C and 10 Pa, so its sort can change along the series. No rate can exceed the gas's collisions with a site. A star marks what is bound to the surface, and an amorphous face is one small patch, whose sites may not be typical. A product can fall back until its by-product leaves, or until a further step uses it up, which is assumed to take a second. An H atom that splits off an arriving molecule on a metal is assumed not to return. This method's transition states missed our check against measurements: r²SCAN+rVV10 put 18 of 19, mostly of small molecules on silicon and metals, lower against the gas than experiments do, and was off by 0.38 eV on average (76% of their mean size, or 3.7 decades in a rate at 250 °C), and rev-vdW-DF2 by 0.30 eV (59%). A second check judged r²SCAN+rVV10's mean errors by pass marks that we fixed beforehand. Its measurements are mostly of small molecules, and its desorptions mostly of weakly bound ones, near 200 K. The 55 free-energy barriers to desorption from metals were 22% off, mostly too high, which passes, but is no better than guessing one value for all (rev-vdW-DF2 was 30% off, mostly too low, and misses). Without Au and Ag r²SCAN+rVV10's error is 32%, which would miss. The 31 on bare oxides and graphite were 18% off, which passes (rev-vdW-DF2 was 29% off, and misses). The 20 prefactors of desorption were 1.5 decades off, mostly too high, which only just passes, but is no better than guessing one value for all. The 16 free-energy barriers to a first reaction on metals were 26% off, mostly too low, which misses (rev-vdW-DF2 was 26% off, mostly too low, and misses). The 14 free-energy barriers to a layer's decomposition on metals were 51% off, mostly too high, which misses, and is no better than guessing one value for all (rev-vdW-DF2 was 50% off, and misses). The worst was four times too high, in a perfect layer that left its fragments no free site, and 3 more layers gave no value. The 10 chances that a precursor reacts at a collision were 4.2 decades off, too high in 8, which misses, and is no better than guessing one value for all (rev-vdW-DF2 was 4.0 decades off, too high in 8, and misses). About half of those references are our estimates from the dose that saturates a face, whereas the calculation is for its best site. The 12 chances that H₂ or CH₄ reacts at a collision with a metal were 1.6 decades off, too high in 12, which passes (rev-vdW-DF2 was 1.0 decades off, too high in 10, and passes). The 43 full layers' densities were 27% off, which misses. On metals the outcome was right for 42 of 43 molecules that react on heating, and 18 of 27 that leave whole, which misses. Another 5 of its slowest cases hadn't ended. No rate was checked for a precursor of Mo, Ru or Hf, on a native oxide, or for any precursor on a layer. These are calculated steps on ideal slabs, and no forecast of whether or where a film grows, even where the methods agree. A rule that we built on such steps called 22 of 50 published cases of selective deposition rightly (44%), where always saying “no selectivity” gets 25."], "members": [{"member": "H₂ [hydrogen]", "note": "C₃H₉OSi* + H₂ → C₃H₁₀OSi + H*. A stretch of its way has no located saddle, and a higher one may lie there. D3's coefficients for Mo switch near these structures, by a step of about 0.17 eV for each such atom, so HSE06-D3(BJ)'s values are less sure. The layer is crowded, in that its weakest molecule gains 0.5 eV less than a lone one in r²SCAN+rVV10. Any one molecule's loss can relieve that, so a fast loss may only thin the layer.", "r²SCAN+rVV10": 1.32, "rev-vdW-DF2": 1.24, "optB88-vdW": 1.31, "HSE06-D3(BJ)": 1.04}, {"member": "H₂O [water]", "note": "C₃H₉OSi* + H₂O → C₃H₁₀OSi + OH*. A stretch of its way has no located saddle, and a higher one may lie there. In r²SCAN+rVV10 its products lie 0.59 eV above that top, which can matter more to its rate. D3's coefficients for Mo switch near these structures, by a step of about 0.18 eV for each such atom, so HSE06-D3(BJ)'s values are less sure. The layer is crowded, in that its weakest molecule gains 0.5 eV less than a lone one in r²SCAN+rVV10. Any one molecule's loss can relieve that, so a fast loss may only thin the layer. ", "r²SCAN+rVV10": 0.59, "rev-vdW-DF2": 0.53, "optB88-vdW": 0.55, "HSE06-D3(BJ)": 0.32, "ωB97M-V": 0.63}], "agreement": {"margin": 0.03, "all methods": {"on_each_member's_sign": {"agree": 2, "disagree": 0}, "on_each_pair's_order": {"agree": 1, "disagree": 0}}, "rev-vdW-DF2 against r²SCAN+rVV10": {"on_each_member's_sign": {"agree": 2, "disagree": 0}, "on_each_pair's_order": {"agree": 1, "disagree": 0}, "mean_difference": -0.07, "mean_absolute_difference_as_percent_of_the_mean_size": 7.3, "mean_absolute_difference_in_changes_between_members_as_percent_of_their_mean_size": 2.7}, "optB88-vdW against r²SCAN+rVV10": {"on_each_member's_sign": {"agree": 2, "disagree": 0}, "on_each_pair's_order": {"agree": 1, "disagree": 0}, "mean_difference": -0.025, "mean_absolute_difference_as_percent_of_the_mean_size": 2.6, "mean_absolute_difference_in_changes_between_members_as_percent_of_their_mean_size": 4.1}, "HSE06-D3(BJ) against r²SCAN+rVV10": {"on_each_member's_sign": {"agree": 2, "disagree": 0}, "on_each_pair's_order": {"agree": 1, "disagree": 0}, "mean_difference": -0.275, "mean_absolute_difference_as_percent_of_the_mean_size": 28.8, "mean_absolute_difference_in_changes_between_members_as_percent_of_their_mean_size": 1.4}}}, {"quantity": "the fastest reaction's effective free-energy barrier G at 250 °C and 10 Pa, in eV, such that its rate for a site is (kT/h) exp(−G/kT)", "methods_and_checks": ["Each member is the first loss from one small, full layer, of a molecule from its better-held half (or of the nearest pairs, for a disulfide). A molecule's going back as it came is left out of the losses by heat. Which sorts were searched depends on what lies near those molecules, such as a proton of the face's, so a difference between members may be their packings' doing. A lower path, or another reaction altogether, may exist. Plane-wave PAW DFT on slabs in the DFT code. Learned potentials proposed the structures, r²SCAN+rVV10 converged them, and any other method is a single point on those. Energies have no zero-point terms. The fastest of the searched reactions is taken for each member, by transition-state theory at 250 °C and 10 Pa, so its sort can change along the series. No rate can exceed the gas's collisions with a site. A star marks what is bound to the surface, and an amorphous face is one small patch, whose sites may not be typical. A product can fall back until its by-product leaves, or until a further step uses it up, which is assumed to take a second. An H atom that splits off an arriving molecule on a metal is assumed not to return. This method's transition states missed our check against measurements: r²SCAN+rVV10 put 18 of 19, mostly of small molecules on silicon and metals, lower against the gas than experiments do, and was off by 0.38 eV on average (76% of their mean size, or 3.7 decades in a rate at 250 °C), and rev-vdW-DF2 by 0.30 eV (59%). A second check judged r²SCAN+rVV10's mean errors by pass marks that we fixed beforehand. Its measurements are mostly of small molecules, and its desorptions mostly of weakly bound ones, near 200 K. The 55 free-energy barriers to desorption from metals were 22% off, mostly too high, which passes, but is no better than guessing one value for all (rev-vdW-DF2 was 30% off, mostly too low, and misses). Without Au and Ag r²SCAN+rVV10's error is 32%, which would miss. The 31 on bare oxides and graphite were 18% off, which passes (rev-vdW-DF2 was 29% off, and misses). The 20 prefactors of desorption were 1.5 decades off, mostly too high, which only just passes, but is no better than guessing one value for all. The 16 free-energy barriers to a first reaction on metals were 26% off, mostly too low, which misses (rev-vdW-DF2 was 26% off, mostly too low, and misses). The 14 free-energy barriers to a layer's decomposition on metals were 51% off, mostly too high, which misses, and is no better than guessing one value for all (rev-vdW-DF2 was 50% off, and misses). The worst was four times too high, in a perfect layer that left its fragments no free site, and 3 more layers gave no value. The 10 chances that a precursor reacts at a collision were 4.2 decades off, too high in 8, which misses, and is no better than guessing one value for all (rev-vdW-DF2 was 4.0 decades off, too high in 8, and misses). About half of those references are our estimates from the dose that saturates a face, whereas the calculation is for its best site. The 12 chances that H₂ or CH₄ reacts at a collision with a metal were 1.6 decades off, too high in 12, which passes (rev-vdW-DF2 was 1.0 decades off, too high in 10, and passes). The 43 full layers' densities were 27% off, which misses. On metals the outcome was right for 42 of 43 molecules that react on heating, and 18 of 27 that leave whole, which misses. Another 5 of its slowest cases hadn't ended. No rate was checked for a precursor of Mo, Ru or Hf, on a native oxide, or for any precursor on a layer. These are calculated steps on ideal slabs, and no forecast of whether or where a film grows, even where the methods agree. A rule that we built on such steps called 22 of 50 published cases of selective deposition rightly (44%), where always saying “no selectivity” gets 25."], "members": [{"member": "H₂ [hydrogen]", "note": "C₃H₉OSi* + H₂ → C₃H₁₀OSi + H*. A stretch of its way has no located saddle, and a higher one may lie there. In r²SCAN+rVV10 that rate is 10^-10.5 s⁻¹. D3's coefficients for Mo switch near these structures, by a step of about 0.17 eV for each such atom, so HSE06-D3(BJ)'s values are less sure. The layer is crowded, in that its weakest molecule gains 0.5 eV less than a lone one in r²SCAN+rVV10. Any one molecule's loss can relieve that, so a fast loss may only thin the layer.", "r²SCAN+rVV10": 2.44, "rev-vdW-DF2": 2.39, "optB88-vdW": 2.41, "HSE06-D3(BJ)": 2.17}, {"member": "H₂O [water]", "note": "C₃H₉OSi* + H₂O → C₃H₁₀OSi + OH*. A stretch of its way has no located saddle, and a higher one may lie there. In r²SCAN+rVV10 its products lie 0.59 eV above that top, which can matter more to its rate. In r²SCAN+rVV10 that rate is 10^-0.6 s⁻¹. D3's coefficients for Mo switch near these structures, by a step of about 0.18 eV for each such atom, so HSE06-D3(BJ)'s values are less sure. The layer is crowded, in that its weakest molecule gains 0.5 eV less than a lone one in r²SCAN+rVV10. Any one molecule's loss can relieve that, so a fast loss may only thin the layer. ", "r²SCAN+rVV10": 1.42, "rev-vdW-DF2": 1.46, "optB88-vdW": 1.43, "HSE06-D3(BJ)": 1.3, "ωB97M-V": 1.5}], "agreement": {"margin": 0.05, "all methods": {"on_each_member's_sign": {"agree": 2, "disagree": 0}, "on_each_pair's_order": {"agree": 1, "disagree": 0}}, "rev-vdW-DF2 against r²SCAN+rVV10": {"on_each_member's_sign": {"agree": 2, "disagree": 0}, "on_each_pair's_order": {"agree": 1, "disagree": 0}, "mean_difference": -0.005, "mean_absolute_difference_as_percent_of_the_mean_size": 2.3, "mean_absolute_difference_in_changes_between_members_as_percent_of_their_mean_size": 8.8}, "optB88-vdW against r²SCAN+rVV10": {"on_each_member's_sign": {"agree": 2, "disagree": 0}, "on_each_pair's_order": {"agree": 1, "disagree": 0}, "mean_difference": -0.01, "mean_absolute_difference_as_percent_of_the_mean_size": 1.0, "mean_absolute_difference_in_changes_between_members_as_percent_of_their_mean_size": 3.9}, "HSE06-D3(BJ) against r²SCAN+rVV10": {"on_each_member's_sign": {"agree": 2, "disagree": 0}, "on_each_pair's_order": {"agree": 1, "disagree": 0}, "mean_difference": -0.195, "mean_absolute_difference_as_percent_of_the_mean_size": 10.1, "mean_absolute_difference_in_changes_between_members_as_percent_of_their_mean_size": 14.7}}}]}